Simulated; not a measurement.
{"formula": "LaSb3", "space_group": "C2/m", "property": "optical response and colour of a metal", "method": {"name": "r²SCAN+rVV10", "program": "dft", "known_error": "In our tests on 21 metals, its reflectance near 633 nm missed the measured one by 4 percentage points in the median, but by 19 to 28 in copper, TiN and AuAl₂, and in an earlier test by 38 in VN."}, "notes": ["The spectrum is that of independent particles, without local fields or spin–orbit coupling. The free electrons' damping isn't calculated, but taken as 0.1 eV. The transitions between bands are smeared by 0.1 eV, and their lifetimes, which would smooth peaks and dips, are left out.", "A reflectance is a flat surface's at normal incidence, and the colour is that of its mirror reflection in daylight. They and ε are means over polarisations. The film is free-standing and has that mean ε, and the sunlight is AM1.5G. The sphere is far smaller than the wavelength, and a value for a range is a mean over photon energy.", "r²SCAN+rVV10 misplaces the f levels of La, so the transitions from or to them are unreliable.", "The lowest plasmon is taken as the first energy at which ε₁ rises through zero with an ε₂ under 2, or under 5 if that zero is sharp. The strongest peak of energy loss can lie far higher. Over 8 eV ε₁ often grazes zero, so the plasmon can be many eV wide, and another zero could have counted. Its energy hasn't been tested against measurement."], "values": {"unscreened_plasma_energy_of_free_electrons_eV": 4.11, "least_unscreened_plasma_energy_over_polarisations_eV": 1.81, "polarisation_of_plasmon_and_onset": "in the direction in which the crystal conducts best", "lowest_plasmon_eV": 14.37, "interband_onset_eV": null, "reflectance_percent": {"450 nm": 57, "550 nm": 56, "633 nm": 56, "650 nm": 56}, "permittivity_at_633_nm": {"ε1": 2.5, "ε2": 24}, "interband_ε2": {"0.5 eV": 40, "0.75 eV": 28, "1 eV": 25, "1.25 eV": 26, "1.5 eV": 24, "2 eV": 24, "3 eV": 16, "5 eV": 7.8}, "colour_CIELAB": {"L*": 79, "a*": 1, "b*": -1, "C*": 1}, "sunlight_absorbed_by_an_opaque_piece_percent": 43, "daylight_through_a_10_nm_film_percent": 19, "width_of_hyperbolic_range_eV": 0.0, "absorption_of_a_small_sphere_in_water_um2_per_um3": {"400 to 700 nm": 12, "700 to 1350 nm": 4.6}, "mean_interband_ε2_from_800_to_2500_nm": 28}, "structure": {"cell": {"a": 9.962, "b": 8.477, "c": 6.032, "beta": 109.85}, "sites": [["La", "4i", 0.1743, 0, 0.3129], ["Sb", "4i", 0.486, 0, 0.7545], ["Sb", "8j", 0.1317, 0.1974, 0.777]], "relaxed_in": "r²SCAN+rVV10", "starting_structure": "a calculated one from the Alexandria database"}, "ground_state": {"method": "r²SCAN+rVV10", "program": "dft", "energy_above_hull_meV_per_atom": 61, "magnetic_order": "none"}, "notes_on_the_results": {"notes": ["The free electrons' plasma energy is 4.11 eV (5.0 at 46° from c, 4.7 along b and 1.8 at 27° from a). The plasmon is given for light polarised in the direction in which the crystal conducts best. That polarisation's ε₁ first rises through zero at 1.64 eV, but with an ε₂ of 25 that is too damped to count as a plasmon. The lowest zero that is sharp, or has little loss, is the plasmon at 14.37 eV.", "For light polarised in the direction in which the crystal conducts best, the ε₂ of the transitions between bands is already over 1 at 0.3 eV, the lowest energy that is looked at, so no onset is given. A clear window, in which it stays under 1 just above the plasmon, is looked for only where the plasmon lies under 5 eV.", "At 633 nm, by axis, ε is −3.6 + 26i nearly perpendicular to the ab plane, 1.0 + 29i along b and 10 + 19i at 6° from a. Depending on the polarisation, the reflectance runs from 47 to 60%, a contrast of 13 points.", "The absorption of a small sphere of it in water has no strong, clear peak between 0.5 and 5 eV, but rises to 67 μm² per μm³ by 5 eV. The sphere's plasmon needs ε₁ near −3.5 and a small ε₂.", "From 0.32 eV to 3.80 eV, ε₁ is negative for one polarisation and positive for another. But to count as hyperbolic it has to be larger in size than ε₂ in both, and no such range is 0.05 eV wide. Within that stretch it comes nearest at 0.66 eV, where ε is −34 + 38i at 55° from c and 18 + 20i at 35° from a."]}, "run_times": {"this_property": ["r²SCAN+rVV10 single point with independent-particle optics (8 atoms, 288 k-points, 144-point k-mesh for the optics, 147 bands, k·p interpolation between the k-points): 83 s on 16 vCPUs (Intel Xeon)."]}}